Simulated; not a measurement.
{"formula": "Cu3VS4", "space_group": "P-43m", "property": "relaxed structure and ground state", "method": {"name": "PBE0", "program": "dft", "in_general": "The crystal is relaxed with density functional theory in a plane-wave PAW code, using PBE0, a hybrid functional with a quarter of exact exchange, with spin. DFT starts from a learned potential's guess (PET-MAD or PET-OMat) where that lies near the starting structure, and from the starting structure too where the guess goes far. A few collinear magnetic orders are tried wherever a moment survives, and the relaxation keeps the starting symmetry unless such an order lowers it. All this is at 0 K, for perfectly ordered crystals, without zero-point energy, spin–orbit coupling, a Hubbard U or long-range dispersion forces. Here r²SCAN relaxes each crystal first and searches its magnetic orders. PBE0 then relaxes it again on a coarser k-mesh, and its energy is corrected to the usual mesh by the change that r²SCAN shows between the two. In HSE06, where we tested it, that leaves an error of about 2 meV per atom in an insulator, and up to 20 in a metal. Where both functionals give a crystal no moments and a gap of over 0.15 eV, and r²SCAN shows that the coarser mesh displaces its structure, that is corrected in the same way.", "caveats": ["Here k is in the reciprocal axes of the conventional cell. PBE0 is meant for wide gaps. In our tests, those that it put under 5 eV were 0.5 eV too wide on average, though ZnO's and AgCl's were a little too narrow."]}, "structure": {"cell": {"a": 5.452}, "sites": [["Cu", "3c", 0, 0.5, 0.5], ["V", "1b", 0.5, 0.5, 0.5], ["S", "4e", 0.2691, 0.2691, 0.2691]], "relaxed_in": "PBE0", "starting_structure": "a measured one from the Crystallography Open Database", "before_relaxation": {"space_group": "P-43m", "cell": {"a": 5.391}, "sites": [["Cu", "3c", 0, 0.5, 0.5], ["V", "1b", 0.5, 0.5, 0.5], ["S", "4e", 0.2628, 0.2628, 0.2628]]}}, "values": {"volume_Å3_per_atom": 20.26, "density_g_per_cm3": 3.79, "band_gap_eV": 2.78, "least_direct_gap_eV": 3.12, "magnetic_order": "none"}, "measured": ["Measured at an unlisted temperature: a = 5.391 Å (Trojer, American Mineralogist 51, 890, 1966; COD 9000142). The relaxed volume is 3.4% larger. In the measured cell, the relaxed fractional coordinates put every atom within 0.06 Å of its measured place."], "notes_on_the_results": {"notes": ["Relaxed Cu₃VS₄: space group P-43m, 8 atoms in the primitive cell, 20.26 Å³ per atom, 3.79 g/cm³", "Neighbours: Cu has 4 S at 2.31 Å and 2 V at 2.73 Å [CuS₄ tetrahedron, angles 101 to 114°]. V has 4 S at 2.18 Å and 6 Cu at 2.73 Å [VS₄ tetrahedron]. S has 1 V at 2.18 Å and 3 Cu at 2.31 Å. The shortest Cu–Cu distance is 3.86 Å.", "Formation energy: −0.736 eV per atom, from fcc Cu (space group Fm-3m), bcc V (space group Im-3m) and orthorhombic S₈ (space group Fddd).", "Magnetism: no moments.", "r²SCAN had relaxed the crystal to 19.43 Å³ per atom.", "Band gap (PBE0): 2.78 eV, indirect, from R to X. The least direct gap is 3.12 eV, at a point near k = (0.5, 0.5, 0.13). On this structure r²SCAN's gap is 1.18 eV, and its least direct gap is 1.48 eV. Here k is in the reciprocal axes of the conventional cell. PBE0 is meant for wide gaps. In our tests, those that it put under 5 eV were 0.5 eV too wide on average, though ZnO's and AgCl's were a little too narrow."]}, "run_times": {"this_calculation": ["r²SCAN single point, 4 runs (8 atoms): from 2 s (32 k-points) to 9 s (54 k-points, spin-polarised) on 4 vCPUs, summing to 24 s.", "r²SCAN relaxation (8 atoms, 54 k-points, 4 steps): 9 s on 4 vCPUs (AMD EPYC).", "PBE0 relaxation (8 atoms, 32 k-points, 5 steps): 41 s on 16 vCPUs (AMD EPYC).", "r²SCAN single point with band energies, 3 runs (8 atoms, 54 k-points): from 3 s (bands at 7 k-points) to 7 s (bands at 36 k-points) on 4 vCPUs (AMD EPYC), summing to 16 s.", "PBE0 single point with band energies (8 atoms, 5×5×5 k-mesh, bands at 3 k-points): 36 s on 16 vCPUs (AMD EPYC).", "Together these used 24 vCPU-minutes."]}}